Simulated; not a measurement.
{"formula": "GeS", "space_group": "Fm-3m", "property": "orbital make-up of the electronic states", "method": {"name": "r²SCAN, with Löwdin's projections of the states", "program": "our DFT code", "known_error": "In our tests on 61 crystals, our DFT code and VASP agreed within 0.05 eV on a centre and 1 point on a share nine times in ten, but another choice of orbitals often changes a share by 10 to 60% of itself, and typically moves a centre by 0.1 eV, or by 0.3 for an early metal's d and 0.7 for a metal's p."}, "notes": ["Our DFT code projects the states on free atoms' orbitals, made orthogonal by Löwdin's method, and our own script averages over energy, so counts and shares are approximate.", "A shell's centre is the mean energy of the middle 80% of its filled states, over all its element's atoms, and its marks are the means around their 10% and 90% points. Its count includes its share of the bonds, so a formally empty shell has one too.", "Energies are from the Fermi level, and states are counted down to −17 eV. A shell may have gaps between its marks, so its centre is a mean and needn't be a level. Weight in a distant band can pull a mark far out, and the centre too.", "Densities of states are of both spins, and are converged to about 5%, except beside narrow peaks and in dips. Those at the Fermi level are averaged over about 0.1 eV, so beside a steep edge they take in its tail.", "The rest of the states lies in shells that aren't named, such as most elements' outer s, or in no orbital, as between the atoms."], "caution": "The crystal's structure or ground state is in some doubt; see the notes after the results.", "values": {"filled_shells": {"Ge 4s": {"electrons_per_atom": 1.9, "centre_eV": -7.71, "lower_mark_eV": -11.8, "upper_mark_eV": -1.8}, "Ge 4p": {"electrons_per_atom": 1.8, "centre_eV": null, "lower_mark_eV": null, "upper_mark_eV": -2.2}, "S 3p": {"electrons_per_atom": 4.5, "centre_eV": -4.5, "lower_mark_eV": -8.5, "upper_mark_eV": -1.9}}, "states_at_the_fermi_level_per_eV_per_atom": 0.003, "mean_states_per_eV_per_atom_in_ranges_from_the_fermi_level": {"−1.5 to 0 eV": 0.14, "−0.3 to 0 eV": 0.002, "0 to 0.3 eV": 0.033, "0 to 1.5 eV": 0.45}, "shares_at_the_fermi_level_percent": {"Ge 4p": 61, "S 3p": 10, "Ge 4s": 5, "the rest": 24}, "states_at_the_fermi_level_per_eV_per_atom_of_its_element": {"Ge 4s": 0.0, "Ge 4p": 0.003, "S 3p": 0.001}}, "structure": {"cell": {"a": 5.395}, "sites": [["Ge", "4a", 0, 0, 0], ["S", "4b", 0.5, 0.5, 0.5]], "relaxed_in": "r²SCAN", "starting_structure": "a calculated one from the Open Quantum Materials Database"}, "ground_state": {"method": "r²SCAN", "program": "our DFT code", "energy_above_hull_meV_per_atom": 163, "magnetic_order": "none"}, "notes_on_the_results": {"notes": ["Part of Ge 4p lies far down, among the s bands, which pull its lower mark down to −14.6 eV, and can pull its centre too, which comes out at −5.94 eV, so neither is given as a value.", "Within 1.5 eV of the Fermi level the density of states, per eV and atom and averaged over about 0.1 eV, is highest (0.78) at +1.05 eV. Unaveraged, it is under 0.002, as in a gap or a very light band, from about −0.23 to +0.13 eV.", "The remaining notes are on the crystal's structure and ground state.", "Another structure of this formula, a measured one (COD 2107064) in space group Pnma, whose strongest bonds, judged by their lengths, form layers, lies 119 meV per atom below the crystal.", "The ground state's bands, in r²SCAN, touch or overlap only slightly, and that functional can close a real gap."]}, "run_times": {"this_property": ["Our DFT code, r²SCAN single point with density of states (2 atoms, 9×9×9 k-mesh, 21×21×21 k-mesh for the density of states): 4 s on 4 vCPUs (Intel Xeon)."]}}